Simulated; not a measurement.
{"formula": "Na3Sc2UTe6", "space_group": "C2/m", "property": "effective masses", "method": {"name": "r²SCAN+rVV10 without spin–orbit coupling or phonons, as the bare bands' conductivity masses, averaged over each edge's carriers at 300 K", "program": "The DFT code and BoltzTraP2 26.3.1", "known_error": "We have no test on magnets or on bands as narrow as its holes', whose masses depend strongly on the functional, and whose real carriers often hop as small polarons."}, "notes": ["A carrier's mass is the harmonic mean over directions.", "The distance to the next band is the least at one k-point, among the states within 0.1 eV of the edge.", "The masses are averaged over magnetic domains.", "The moments are held in their order, which a real crystal may have lost at 300 K. Another order, even of nearly the same energy, can halve or double a heavy mass.", "Values are capped at 50 mₑ. A heavier mass is only rough, and the interpolation's noise can make it far too light.", "In reality an actinide's 5f bands are much changed by spin–orbit coupling and by correlation, which are left out, so the figures for any edge that is made of them are only a rough guide.", "The remaining notes are on the crystal's structure and ground state.", "A partly filled 5f shell has several states in r²SCAN, and a calculation can end in one that is up to 0.1 eV per atom above the lowest, with another gap and another ranking of the magnetic orders.", "The ground state's moments on uranium are the spins alone, without the orbital moments that spin–orbit coupling brings. The real moments on uranium, and their order, may be quite different, or they may vanish.", "r²SCAN+rVV10 can choose the wrong magnetic order, or give one to a crystal that really has none."], "caution": "Some of these results are doubtful; see the notes after them.", "values": {"electron_mass_mₑ": 0.63, "electron_masses_by_direction_mₑ": {"along b": 0.54, "at 8° from a": 0.55, "at 8° from the normal to the ab plane": 0.91}, "electron_density_of_states_mass_mₑ": 1.5, "effective_density_of_conduction_states_at_300_K_per_cm3": 4.4e+19, "distance_to_the_next_conduction_band_of_its_spin_eV": 0.11, "hole_mass_mₑ": 19, "hole_masses_by_direction_mₑ": {"along b": 12, "along a": 14, "normal to the ab plane": "over 50"}, "hole_density_of_states_mass_mₑ": 10, "effective_density_of_valence_states_at_300_K_per_cm3": 8.5e+20, "distance_to_the_next_valence_band_of_its_spin_eV": 0.0}, "structure": {"cell": {"a": 7.481, "b": 12.964, "c": 7.823, "beta": 108.7}, "sites": [["Na", "2a", 0, 0, 0], ["Na", "4g", 0, 0.3396, 0], ["Sc", "4h", 0, 0.1678, 0.5], ["U", "2d", 0, 0.5, 0.5], ["Te", "4i", 0.2246, 0, 0.7285], ["Te", "8j", 0.2528, 0.3243, 0.7298]], "relaxed_in": "r²SCAN+rVV10", "starting_structure": "a calculated one from the Alexandria database"}, "ground_state": {"method": "r²SCAN+rVV10", "program": "dft", "energy_above_hull_meV_per_atom": 10, "magnetic_order": "antiferromagnetic"}, "notes_on_the_results": {"notes": ["Holes: 11.5 mₑ along b, 14.2 along a and 190 normal to the ab plane, with a harmonic mean of 18.5. Their density-of-states mass, with all bands and valleys, is 10.5 mₑ. At the edge's own wavevector, the next band of its spin lies 0.07 eV lower. Among the states within 0.1 eV of the edge, that vertical distance falls to zero.", "The gap of these bands, 0.29 eV, is well under HSE06's, 1.19, so their edges may be other states than the real ones, or have other shapes.", "The magnetic cell is twice as large as the crystal's primitive cell. That folds the bands, so the next band can be the same one, brought from another wavevector.", "The remaining notes are on the crystal's structure and ground state.", "The ground state's band edges weren't searched for again with spin–orbit coupling, so its gap with that may be too wide.", "In r²SCAN+rVV10, a gap as narrow as this crystal's is often half the real one, or less."]}, "run_times": {"this_property": ["r²SCAN+rVV10 single point with band energies, 6 runs (24 atoms, 90 k-points, spin-polarised): from 2.6 min (bands at 288 k-points) to 6.9 min (bands at 262 k-points) on 16 vCPUs, summing to 25 min.", "BoltzTraP2, band interpolation and Boltzmann transport (24 atoms, 18 bands, 727 irreducible k-points): 28 s on 4 vCPUs (Intel Xeon).", "Together these used 6.8 vCPU-hours."]}}